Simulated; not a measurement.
{"formula": "BaNd2Ti3O10", "space_group": "P2_1/m", "property": "the electronic and static permittivities, Born charges and optical vibrations at Γ", "method": {"name": "the dielectric response, starting from the crystal as relaxed in HSEsol", "program": "Our DFT code and perhaps", "run_in": "HSEsol", "as_run": ["Our DFT code calculated the response to a field by perturbation theory in HSEsol, for the relaxed crystal."], "by_quantity": ["birefringence: HSEsol, of the electrons alone, at long wavelengths; in size", "refractive index: HSEsol, of the electrons alone, at long wavelengths"], "in_general": "Perturbation theory gives the electronic permittivity and, except in most magnets, the Born charges. Where it can't take the ground state's functional, another stands in. Harmonic vibrations give the ions' part. Against measurements, r²SCAN's electronic permittivity was typically 5% off (HSE06's 2%), at worst 31% high or 66% low, and the top frequency 3%. Across 120 crystals, r²SCAN's static permittivity was typically 4% off below 20, and 21% above. Our DFT code gives the electrons' response and force constants. A repeat uses VASP. Our own scripts take slopes where runs give only forces or Berry phases, impose symmetry and sum rules, find the modes, and apply Gonze and Lee's formulas.", "caveats": ["Our PAW files hold the 4f electrons of Nd in the core, as those of a trivalent ion, so its 4f moments and levels are left out unless a method treats that shell by name."]}, "structure": {"cell": {"a": 7.621, "b": 7.536, "c": 14.301, "beta": 97.54}, "sites": [["Ba", "2e", 0.1354, 0.25, 0.5195], ["Ba", "2e", 0.6315, 0.25, 0.5452], ["Nd", "2e", 0.2247, 0.25, 0.8496], ["Nd", "2e", 0.2893, 0.25, 0.1493], ["Nd", "2e", 0.7063, 0.25, 0.8469], ["Nd", "2e", 0.7992, 0.25, 0.1484], ["Ti", "2a", 0, 0, 0], ["Ti", "2b", 0.5, 0, 0], ["Ti", "4f", 0.0712, 0.5007, 0.2905], ["Ti", "4f", 0.4236, 0.5034, 0.7069], ["O", "2e", 0.0796, 0.25, 0.2823], ["O", "2e", 0.4188, 0.25, 0.7245], ["O", "2e", 0.5609, 0.25, 0.2525], ["O", "2e", 0.5585, 0.25, 1.0205], ["O", "2e", 0.9345, 0.25, 0.9811], ["O", "2e", 0.9447, 0.25, 0.7533], ["O", "4f", 0.0429, 0.0413, 0.1316], ["O", "4f", 0.0924, 0.5388, 0.4115], ["O", "4f", 0.1855, 0.5061, 0.7445], ["O", "4f", 0.248, 0.0589, 0.9932], ["O", "4f", 0.3181, 0.5106, 0.2679], ["O", "4f", 0.3878, 0, 0.5848], ["O", "4f", 0.4818, 0.4677, 0.8684]], "relaxed_in": "HSEsol", "starting_structure": "a calculated one from the Materials Project"}, "values": {"electronic_permittivity": 4.55, "static_permittivity": null, "refractive_index": 2.133, "birefringence": 0.054, "lowest_optical_vibration_at_Γ_in_cm⁻¹": null, "highest_vibration_at_Γ_without_the_longitudinal_shift_in_cm⁻¹": null, "highest_vibration_at_Γ_with_the_longitudinal_shift_in_cm⁻¹": null}, "notes_on_the_results": {"notes": ["Our DFT code calculated the response to a field by perturbation theory in HSEsol, for the relaxed crystal.", "Electronic permittivity ε∞, with the ions held: 4.65 along b, and from 4.42 to 4.57 in the plane of a and c, with a mean of 4.55. Well below the gap and above the vibrations, the mean gives a refractive index of 2.133, and the birefringence is 0.054.", "Born charges in e, as means over directions, with their range over an element's sites: Ba +2.96, Nd +3.87 to +3.94, Ti +5.28 to +5.84, O −2.90 to −2.42.", "The run for the vibrations at Γ was stopped at our time limit, so neither they nor the static permittivity are given."]}, "run_times": {"this_calculation": ["Our DFT code, HSEsol DFPT Γ-point phonons with their ground state, unfinished (64 atoms, 9 k-points): 10 h on 32 vCPUs (Intel Xeon).", "Our DFT code, HSEsol single point (64 atoms, 9 k-points): 8.6 min on 16 vCPUs (AMD EPYC).", "Our DFT code, HSEsol DFPT permittivity and Born charges with their ground state (64 atoms, 9 k-points): 23 min on 32 vCPUs (AMD EPYC).", "Together these used 335 vCPU-hours."]}}